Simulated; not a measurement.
{"subject": "Segregation of Cl in place of Mo to the coincidence interface of tetragonal MoSi2(110) with Ta-terminated WC-type TaN(0001)", "series": ["Guests in place of Mo at the coincidence interface of tetragonal MoSi2(110) with Ta-terminated WC-type TaN(0001), in which the guest changes", "Cl in place of Mo at the interfaces of MoSi2 (C11b), in which the other material or the faces that meet changes"], "method": "Plane-wave PAW r²SCAN, at a cutoff of 510 eV, with no spin–orbit coupling, zero-point energy or entropy. The periodic cell has 135 sites and one guest for every 0.71 nm² of the interface, 9.0 Å from its images. Its size is fixed, and its second interface, whose atoms are held, is 13.6 Å away across the MoSi2. The learned potential PET-MAD proposed forms at the interface from 45 starts. r²SCAN relaxed 5 of those forms, mostly the likeliest to be lowest. The perfect crystal, in a cell of 81 sites, was searched likewise. Throughout, the perfect crystal included, the guest replaces one Mo atom. It may prefer another sort of site, which isn't compared here. A guest beside a vacancy wasn't tried, and a large one may lie lower there. Nor was it tried on the sites of the TaN or inside that, where it may lie lower. Relaxations ran to 0.015 eV/Å, looser than the program's default, on 6 k-points with a Gaussian smearing of 0.25 eV. Each energy is a single point on 34 k-points, at a smearing of 0.15 eV, with a search for lower electronic states, extrapolated to no smearing. In those the program solves a few k-points and interpolates to the rest, which isn't its default, and the search's trials take a coarser mesh. The other cells' meshes are about as dense. The other methods are such single points on r²SCAN's lowest structures, scaled to their own volume of MoSi2: PBEsol (480 eV, lengths × 0.9978) and RPBE (480 eV, lengths × 1.0101). Neighbours are an element's atoms up to 1.25 times as far as its nearest. A segregation energy is a form's energy less that of the guest's lowest form in the perfect crystal, so a negative one means that the interface binds it. The perfect crystal's lowest form was also relaxed in r²SCAN in a cell of 432 sites. That changes its lowest energy by -0.06 eV in r²SCAN, -0.04 eV in PBEsol and -0.05 eV in RPBE, and the segregation energies count from there. Whether the guest would dissolve or precipitate isn't tested.", "known_errors": "In our tests on 6 cases at interfaces, twice the area moved the lowest segregation energy by 0.04 eV on average (8% of the mean size, and at most 0.11 eV), and the change in the work of separation by 0.07 eV on average (8% of the mean size, and at most 0.18 eV). Harder searches on other potentials found a form over 0.05 eV lower, in the bulk or at the interface, in none of 20 random cases, and on the faces in 4 of 20. None of those tests had a compound wire or SiO2. In MoSi2 and WSi2 a defect's energy can converge slowly with the cell's size. So a weak binding's sign may differ at a lower coverage. ", "lab_check": "Too few measurements could be compared to pass or fail our segregation energies at interfaces. Against the only one, a loosely measured enthalpy at Al's interface with Al₂O₃, r²SCAN bound the guest too weakly, by 57% of the measured size.", "clean_interface": {"method": "r²SCAN", "surface_cells_of_wire_and_partner": [4, 9], "angle_between_their_shortest_lattice_vectors_deg": 0.1, "wire_strain_percent": 0, "partner_principal_strains_percent": [2.8, 2.5], "wire_thickness_A": 13.6, "partner_thickness_A": 11.0, "wire_atoms_in_a_full_layer": 12, "wire_atoms_added_at_the_interface": 0, "wires_outer_layers": [{"atoms": 12, "spacing_from_the_partners_first_layer_A": 2.36}], "pairs_across_the_interface": {"Mo-N": {"shortest_A": 3.85}, "Mo-Ta": {"shortest_A": 2.56, "within_3.89_A": {"pairs_per_nm2": 24.0, "mean_A": 3.26}}, "Si-N": {"shortest_A": 3.72}, "Si-Ta": {"shortest_A": 2.53, "within_3.37_A": {"pairs_per_nm2": 25.4, "mean_A": 2.82}}}, "work_of_separation_J_m2": 4.58, "work_of_parting_one_layer_within_the_wire_J_m2": 3.77, "found_by": "learned potentials' searches over translations and the number of the wire's formula units, with the lowest forms relaxed in r²SCAN. The orientation and termination were chosen, and the interface was kept sharp."}, "in_the_perfect_crystal": [{"form": "in place of Mo", "r²SCAN": {"site_without_the_guest": {"neighbours": "10 Si at a mean 2.60 Å and 4 Mo at a mean 3.20 Å", "Voronoi_volume_A3": 13.3}, "guest_off_that_site_A": 0.9, "guest_to_neighbours_A": {"Si": [2.08, 2.46, 2.46, 2.46, 2.46]}, "guest_Voronoi_volume_A3": 14.3, "largest_move_of_the_host_A": 0.36, "guest_Bader_charge_e": -1.06}}], "at_the_interface": [{"form": "in place of Mo, 1.4 Å from the plane (the roomiest site)", "such_places_per_nm2": 1.41, "r²SCAN": {"site_without_the_guest": {"neighbours": "8 Si at a mean 2.63 Å, 1 Ta at a mean 2.56 Å and 2 Mo at a mean 3.19 Å", "Voronoi_volume_A3": 14.4}, "guest_off_that_site_A": 0.96, "guest_to_neighbours_A": {"Si": [2.44, 2.6, 2.73, 2.79, 2.94], "Mo": [2.65], "Ta": [2.67]}, "guest_Voronoi_volume_A3": 16.9, "largest_move_of_the_host_A": 0.63, "guest_Bader_charge_e": -0.82, "segregation_energy_eV": -3.25}}, {"form": "in place of Mo, 0.4 Å from the plane", "such_places_per_nm2": 1.41, "r²SCAN": {"site_without_the_guest": {"neighbours": "8 Si at a mean 2.61 Å, 3 Ta at a mean 3.04 Å and 2 Mo at a mean 3.20 Å", "Voronoi_volume_A3": 14.2}, "guest_off_that_site_A": 1.13, "guest_to_neighbours_A": {"Ta": [2.31, 2.36, 2.51], "Si": [2.46, 2.62, 2.91, 3.05], "N": [3.0]}, "guest_Voronoi_volume_A3": 15.5, "largest_move_of_the_host_A": 0.41, "guest_Bader_charge_e": -0.88, "segregation_energy_eV": -2.32}}, {"form": "in place of Mo, 0.4 Å from the plane", "such_places_per_nm2": 1.41, "r²SCAN": {"site_without_the_guest": {"neighbours": "8 Si at a mean 2.61 Å, 3 Ta at a mean 3.01 Å and 2 Mo at a mean 3.20 Å", "Voronoi_volume_A3": 14.2}, "guest_off_that_site_A": 1.01, "guest_to_neighbours_A": {"Ta": [2.36, 2.36, 2.43], "Si": [2.69, 2.71, 2.72, 3.02, 3.07, 3.17, 3.2], "N": [2.98]}, "guest_Voronoi_volume_A3": 15.2, "largest_move_of_the_host_A": 0.36, "guest_Bader_charge_e": -0.85, "segregation_energy_eV": -2.13}}, {"form": "in place of Mo, 0.3 Å from the plane", "such_places_per_nm2": 1.41, "r²SCAN": {"site_without_the_guest": {"neighbours": "8 Si at a mean 2.59 Å, 3 Ta at a mean 3.07 Å and 2 Mo at a mean 3.17 Å", "Voronoi_volume_A3": 14.2}, "guest_off_that_site_A": 1.08, "guest_to_neighbours_A": {"Ta": [2.3, 2.35, 2.57], "Si": [2.39, 2.66, 2.89, 2.94], "N": [3.0]}, "guest_Voronoi_volume_A3": 15.3, "largest_move_of_the_host_A": 0.41, "guest_Bader_charge_e": -0.89, "segregation_energy_eV": -1.3}}, {"form": "in place of Mo, 3.5 Å from the plane (the tightest site)", "such_places_per_nm2": 1.41, "r²SCAN": {"site_without_the_guest": {"neighbours": "10 Si at a mean 2.61 Å and 4 Mo at a mean 3.19 Å", "Voronoi_volume_A3": 13.2}, "guest_off_that_site_A": 0.95, "guest_to_neighbours_A": {"Si": [2.08, 2.39, 2.43, 2.44]}, "guest_Voronoi_volume_A3": 14.2, "largest_move_of_the_host_A": 0.41, "guest_Bader_charge_e": -1.06, "segregation_energy_eV": -0.42}}], "lowest_form": {"segregation_energy_eV": {"r²SCAN": -3.25, "PBEsol": -2.83, "RPBE": -2.87}, "agreement": "The methods agree on the sign. In r²SCAN, PBEsol and RPBE the interface binds the guest. They span 0.42 eV, or 13% of the largest."}, "cohesion": {"method": "The cell is parted between its two materials by 13 Å of vacuum, with a dipole correction, and relaxed. The change in the work of separation is the guest's energy on the faces less that in its lowest form at the interface (Rice and Wang's measure), so a positive one strengthens it and a negative one embrittles it. This is ideal brittle parting, with no plasticity, and it matters only as far as the guest gathers there. r²SCAN relaxed 3 of the potential's forms on the faces. The two materials stay joined at the cell's second interface.", "lab_check": "This sort missed its lab check, of the sign of a guest's effect on adhesion. With the guest in the lowest form that counted on either face, r²SCAN (in some cases r²SCAN+rVV10) had the right sign in 12 of 13 cases where it lowers a measured adhesion, and in 6 of 11 where it raises one (3 of 11 before we found values on oxides' faces unsound, and stopped counting them). With the guest kept on the wire's face those were 9 of 13 and 9 of 11. Most of the measurements are loose, and a bare face can be far more reactive than a real one.", "doubts": ["Some of these results are doubtful; see the notes after them."], "with_the_guest_on_the_face_of_the_wire": {"form": "1.9 Å beyond the outermost plane of the face of MoSi2, with one Mo site left empty 3.3 Å away", "r²SCAN": {"site_without_the_guest": {"neighbours": "8 Si at a mean 2.58 Å and 2 Mo at a mean 3.15 Å"}, "guest_off_that_site_A": 3.31, "guest_to_neighbours_A": {"Si": [2.43, 2.44], "Mo": [2.76]}, "largest_move_of_the_host_A": 0.26, "guest_Bader_charge_e": -0.68, "change_in_work_function_eV": 0.24, "segregation_energy_eV": -6.8}, "change_in_work_of_separation_eV_per_guest": {"r²SCAN": -3.55, "PBEsol": -3.43, "RPBE": -3.53}, "at_this_coverage": {"r²SCAN": {"J_m2": -0.8, "percent_of_the_clean_work": -17.5}}, "agreement": "The methods agree on the sign. In r²SCAN, PBEsol and RPBE it lowers the work of this parting, which isn't the easiest. They span 0.12 eV, or 3% of the largest."}, "with_the_guest_on_the_face_of_the_other_material": {"form": "1.8 Å beyond the outermost plane of the face of TaN, with one Mo site left empty on the other face", "r²SCAN": {"site_without_the_guest": {"neighbours": "8 Si at a mean 2.58 Å and 2 Mo at a mean 3.15 Å"}, "guest_to_neighbours_A": {"Ta": [2.53, 2.53, 2.54], "N": [3.19]}, "largest_move_of_the_host_A": 0.08, "guest_Bader_charge_e": -0.71, "change_in_work_function_eV": -0.25, "segregation_energy_eV": -8.77}, "change_in_work_of_separation_eV_per_guest": {"r²SCAN": -5.52, "PBEsol": -5.34, "RPBE": -5.26}, "at_this_coverage": {"r²SCAN": {"J_m2": -1.25, "percent_of_the_clean_work": -27.3}}, "agreement": "The methods agree on the sign. In r²SCAN, PBEsol and RPBE it lowers the work of separation of the interface. They span 0.26 eV, or 5% of the largest."}, "notes_on_the_results": {"doubts": ["In r²SCAN, on the faces, the cell without the guest is magnetic, which may be an artefact.", "The clean MoSi2 parts more easily within itself, so this isn't where the joint would break, and its own atoms may also gain by staying on the other face."]}}, "structure": {"about": "The lowest form at the interface, relaxed in r²SCAN, in Å, from the guest outwards. The interface is normal to z.", "cell": [[9.035, 0.0, 0.0], [4.496, 7.837, 0.0], [-0.118, 0.205, 24.664]], "atoms": "Cl 0.00 0.00 0.00; Si -0.12 -2.34 0.70; Si -1.32 0.08 -2.24; Mo 0.96 -1.24 -2.14; Ta -0.12 0.49 2.62; Si 2.48 -0.92 0.66; Si 0.95 1.39 -2.22; Si -2.74 -0.91 0.59; Si -2.43 2.02 0.38; Si 2.42 2.07 0.59; Si -0.21 3.29 0.36; Si -1.27 -2.55 -2.02; Mo -1.29 2.64 -2.03; Ta 1.42 -2.08 2.72; Ta -1.65 -2.04 2.71; Si 3.21 0.04 -2.01; Mo 2.08 -3.26 0.11; Ta 2.85 0.53 2.69; Mo -2.36 -3.30 0.21; Ta -3.07 0.56 2.64; Mo -3.51 -1.25 -2.06; Ta 1.27 3.13 2.63; N -0.12 -1.21 4.11; Si -3.55 1.33 -2.02; Ta -1.59 3.12 2.64; Mo 4.38 0.64 0.21; Mo -0.17 0.74 -4.38; Si 0.99 -3.85 -2.13; N 1.35 1.39 4.08; N -1.61 1.38 4.09; Mo 3.18 2.63 -2.06; Si -0.14 -1.88 -4.32; Si 2.09 -0.59 -4.31; Si -2.43 -0.60 -4.38; Si -4.67 -2.13 -0.10; N 2.90 -1.19 4.11; Si 2.11 2.04 -4.37; N -3.15 -1.20 4.08; Si -2.41 2.03 -4.33; Si -0.18 3.33 -4.33; Si 4.46 3.22 -0.09; Ta -0.13 0.52 5.50; Ta -4.60 -2.04 2.48; Si -3.52 -3.88 -2.03; N 1.39 -3.83 4.06; Mo 2.12 -3.21 -4.32; N -1.63 -3.83 4.05; Mo -2.40 -3.19 -4.31; Ta 4.36 3.13 2.50; Ta 1.38 -2.09 5.50; Ta -1.63 -2.10 5.51; N 4.39 1.40 4.05; Mo 4.36 0.72 -4.31; Ta 2.88 0.52 5.50; Ta -3.15 0.52 5.49; Ta 1.36 3.13 5.48; Ta -1.65 3.13 5.47; Si -4.64 -1.88 -4.32; Si -5.84 -2.56 -2.14; Si -1.27 0.10 -6.62; Mo 0.99 -1.23 -6.57; Si 0.96 1.39 -6.62; Si 4.33 3.32 -4.32; N -0.14 -1.23 6.93; Si -1.29 -2.54 -6.57; N 1.37 1.38 6.93; N -1.64 1.38 6.91; Mo -1.29 2.71 -6.59; N -4.63 -3.82 4.08; Si 3.25 0.10 -6.58; Ta -4.64 -2.09 5.46; Mo -3.54 -1.22 -6.58; N 2.89 -1.23 6.92; Si -3.55 1.40 -6.57; Ta 4.37 3.13 5.45; Si 1.00 -3.83 -6.60; N -3.15 -1.24 6.92; Mo 3.23 2.70 -6.58; N 1.37 -3.85 6.89; N -1.63 -3.84 6.91; N 4.38 1.38 6.91; Ta -0.14 0.50 8.35; Si -3.53 -3.82 -6.57; Ta 1.37 -2.11 8.33; Ta -1.64 -2.12 8.37; Ta 2.88 0.49 8.36; Mo -0.15 0.75 -8.84; Ta -3.15 0.50 8.34; Si -0.12 -1.84 -8.78; Ta 1.36 3.11 8.35; Ta -1.66 3.11 8.31; Si 2.08 -0.56 -8.79; Si -5.81 -2.54 -6.60; N -4.64 -3.84 6.90; Si -2.42 -0.54 -8.86; Si 2.11 2.08 -8.86; Si -2.39 2.07 -8.90; Si -0.16 3.37 -8.87; Mo 2.13 -3.17 -8.86; Mo -2.41 -3.16 -8.82; Ta -4.65 -2.12 8.34; N -0.13 -1.25 9.78; Mo 4.38 0.78 -8.83; Ta 4.36 3.11 8.31; N 1.37 1.36 9.76; N -1.65 1.37 9.74; Si -4.67 -1.85 -8.86; N 2.90 -1.26 9.75; N -3.16 -1.26 9.79; Si 4.37 3.38 -8.86; N -0.16 3.95 9.74; N 4.38 1.34 9.75; N 2.85 3.95 9.78; Mo 0.95 -1.19 -11.06; Si -1.22 -2.49 -10.85; Ta -0.11 0.56 11.20; Si -1.30 0.07 -11.17; Si 1.05 1.36 -11.18; Si 3.21 0.11 -10.85; Ta 1.39 -2.11 11.15; Mo -1.16 2.67 -11.08; Ta -1.63 -2.15 11.31; Ta -3.10 0.48 11.20; Ta -1.77 3.18 11.09; Ta 2.91 0.48 11.29; Mo -3.58 -1.15 -11.07; Ta 1.31 3.02 11.23; Mo 3.23 2.79 -11.08; Si 3.16 -2.45 -11.20; Si 1.06 -3.81 -11.30; N 5.82 3.99 9.67; Si -3.48 -3.69 -11.17; Ta -4.64 -2.18 11.20; Ta 4.35 3.06 11.14; Si 5.44 1.49 -11.19"}, "run_times": ["relaxations with the learned potential PET-MAD, which propose the guest's sites, 3 runs (81 to 135 atoms): 62 to 220 s each on 16 vCPUs (AMD EPYC, Intel Xeon).", "r²SCAN relaxation, 11 runs (81 to 135 atoms): 67 to 1,022 s each on 8 vCPUs (AMD EPYC, Intel Xeon).", "r²SCAN single point, with a search for lower electronic states, in the DFT code, 4 runs (81 atoms): 213 to 780 s each on 8 vCPUs (AMD EPYC, Intel Xeon).", "PBEsol stresses of the perfect crystal, for its lattice, in the DFT code (3 atoms): 20 s on 16 vCPUs (AMD EPYC).", "PBEsol single point, with a search for lower electronic states, in the DFT code, 4 runs (81 atoms): 126 to 357 s each on 8 vCPUs (AMD EPYC, Intel Xeon).", "RPBE stresses of the perfect crystal, for its lattice, in the DFT code (3 atoms): 19 s on 16 vCPUs (AMD EPYC).", "RPBE single point, with a search for lower electronic states, in the DFT code, 4 runs (81 atoms): 143 to 208 s each on 8 vCPUs (AMD EPYC).", "r²SCAN single point, with a search for lower electronic states, in the DFT code, 6 runs (135 atoms): 789 to 1,108 s each on 16 vCPUs (AMD EPYC, Intel Xeon, Intel Xeon 6975P-C).", "PBEsol single point, with a search for lower electronic states, in the DFT code, 2 runs (135 atoms): 711 to 1,028 s each on 16 vCPUs (Intel Xeon).", "PBEsol single point, with a search for lower electronic states, in the DFT code, 2 runs (135 atoms): 23 to 97 s each on one H200.", "RPBE single point, with a search for lower electronic states, in the DFT code, 2 runs (135 atoms): 1,222 to 2,252 s each on 16 vCPUs (Intel Xeon).", "RPBE single point, with a search for lower electronic states, in the DFT code, 2 runs (135 atoms): 31 to 83 s each on one H200.", "r²SCAN relaxation, in which at least one calculation stopped for want of memory, 5 runs: 647 to 1,772 s each on 8 vCPUs (AMD EPYC, Intel Xeon).", "r²SCAN relaxation (135 atoms): 16 s on one H200.", "r²SCAN relaxation, 4 runs (135 atoms): 316 to 1,610 s each on 16 vCPUs (AMD EPYC, Intel Xeon).", "r²SCAN single point, with a search for lower electronic states, in the DFT code (135 atoms): 166 s on one H200.", "r²SCAN single point, with a search for lower electronic states, in the DFT code, in which at least one calculation stopped for want of memory, 2 runs: 152 to 168 s each on 16 vCPUs (Intel Xeon).", "r²SCAN single point, with a search for lower electronic states, in the DFT code, 2 runs (135 atoms): 2,812 to 4,979 s each on 32 vCPUs (Intel Xeon).", "PBEsol single point, with a search for lower electronic states, in the DFT code, in which at least one calculation stopped for want of memory: 605 s on 16 vCPUs (Intel Xeon).", "PBEsol single point, with a search for lower electronic states, in the DFT code (135 atoms): 531 s on 32 vCPUs (AMD EPYC).", "RPBE single point, with a search for lower electronic states, in the DFT code, in which at least one calculation stopped for want of memory: 480 s on 16 vCPUs (Intel Xeon).", "RPBE single point, with a search for lower electronic states, in the DFT code (135 atoms): 1,331 s on 32 vCPUs (Intel Xeon).", "rev-vdW-DF2 stresses of the perfect crystal, for its lattice, in the DFT code (3 atoms): 36 s on 16 vCPUs (Intel Xeon).", "rev-vdW-DF2 single point, with a search for lower electronic states, in the DFT code, 2 runs (81 atoms): 119 to 146 s each on 8 vCPUs (AMD EPYC).", "r²SCAN relaxation (432 atoms): 18 s on one H100.", "r²SCAN single point, with a search for lower electronic states, in the DFT code, 2 runs (432 atoms): 69 to 89 s each on one H100.", "PBEsol single point, with a search for lower electronic states, in the DFT code, 2 runs (432 atoms): 23 to 34 s each on one H100.", "RPBE single point, with a search for lower electronic states, in the DFT code, 2 runs (432 atoms): 29 to 35 s each on one H100.", "rev-vdW-DF2 single point, with a search for lower electronic states, in the DFT code, 2 runs (432 atoms): 34 to 37 s each on one H100."]}